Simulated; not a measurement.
{"formula": "Cu7Ti10S20", "space_group": "Cm", "property": "relaxed structure and formation energy", "method": {"name": "r²SCAN", "program": "dft", "known_error": "On compounds other than oxides and halides in our tests, it missed measured formation enthalpies by 0.06 eV per atom and volumes by 1.6% on average. Its competing phases and elements may have used any of our builds. Put on one zero, their energies agreed within 0.13 meV per atom in nine of ten, but about one magnetic run in fifty ended in another state."}, "notes": ["A learned potential took the relaxation's first steps, and DFT finished it. No distortion of lower symmetry was looked for, except any that an order of spins or orbitals brings, so the crystal may be unstable against one.", "The hull is built from a list of measured and predicted phases of these elements, in the same method. Most of those were relaxed by a learned potential and then loosely by DFT, which in a few left the potential's cell as it was.", "In our tests the cohesive energies of 22 transition metals missed by 0.4 eV per atom on average, and a compound carries its elements' errors in proportion.", "The states at the Fermi level are averaged over about 0.1 eV.", "A label such as Cu1 counts that element's sites, in the structure's order.", "The formation energy is relative to fcc Cu, ω-Ti (lower in r²SCAN than its usual form) and orthorhombic S₈.", "Our list of phases has no other structure of this formula, so none was compared.", "The relaxed crystal is itself among the listed phases, one from the Materials Project.", "Without a U, r²SCAN can turn an insulating sulfide or selenide with moments into a metal, as r²SCAN did GaV₄S₈ in our tests, though most such metals had no gap in HSE06 either."], "caution": "Some of these results are doubtful; see the notes after them.", "values": {"formation_energy_eV_per_atom": -1.235, "energy_above_hull_meV_per_atom": 51, "cohesive_energy_eV_per_atom": 4.83, "band_gap_eV": 0.0, "states_at_fermi_level_per_eV_per_atom": 0.44, "unenhanced_sommerfeld_coefficient_mJ_per_K2_per_mol_of_atoms": 1.04, "density_g_per_cm3": 4.02, "volume_Å3_per_atom": 17.46, "magnetic_order": "antiferromagnetic", "kind_of_order_is_decided_in_this_method": false, "net_moment_μB_per_formula_unit": 0.0, "dimensions_of_bonding": 3, "is_polar": true, "nearest_neighbours_Å": {"Cu–S": 2.18, "Ti–S": 2.38}, "neighbours": {"Cu1, Cu2, Cu3, Cu4, Cu5, Cu6 and Cu7": "4 S at 2.18 to 2.36 Å and 1 Ti at 2.69 to 2.72 Å [CuS₄, with angles of 94 to 126°]", "Ti1, Ti3, Ti4, Ti5, Ti6, Ti9 and Ti10": "6 S at 2.38 to 2.53 Å and 1 Cu at 2.69 to 2.72 Å [TiS₆ octahedron]", "Ti2, Ti7 and Ti8": "6 S at 2.43 to 2.48 Å [TiS₆ octahedron]", "S1 and S11": "3 Cu at 2.33 to 2.36 Å and 3 Ti at 2.50 to 2.53 Å", "S2, S10, S12, S13 and S20": "2 Cu at 2.31 to 2.33 Å and 3 Ti at 2.42 to 2.51 Å", "S3, S4, S5, S7, S8, S9, S14, S15, S16, S17, S18 and S19": "1 Cu at 2.18 to 2.30 Å and 3 Ti at 2.43 to 2.49 Å", "S6": "3 Ti (1 at 2.38 and 2 at 2.44 Å)"}, "shortest_distances_of_other_pairs_Å": {"Ti–Ti": 3.42, "Cu–Cu": 3.44}, "lowest_mixture_of_other_formulas": [{"formula": "CuTi2S4", "space_group": "Fd-3m", "share_of_atoms": 0.946, "formation_energy_eV_per_atom": -1.359, "structure_is_from": "the Materials Project"}, {"formula": "Cu", "share_of_atoms": 0.054}], "energy_above_that_mixture_meV_per_atom": 51}, "measured": ["Measured on Cu0.70TiS2 (alloy, AgCrSe2 (h.t.) type, R-3m): density 4.04 g/cm³."], "structure": {"cell": {"a": 12.752, "b": 3.442, "c": 29.771, "beta": 98.69}, "sites": [["Cu", "2a", 0, 0, 0], ["Cu", "2a", 0.0006, 0, 0.2071], ["Cu", "2a", 0.0022, 0, 0.4036], ["Cu", "2a", 0.4216, 0, 0.8332], ["Cu", "2a", 0.4994, 0, 0.1043], ["Cu", "2a", 0.5029, 0, 0.7029], ["Cu", "2a", 0.9212, 0, 0.5339], ["Ti", "2a", 0.2081, 0, 0.8176], ["Ti", "2a", 0.2119, 0, 0.6185], ["Ti", "2a", 0.2145, 0, 0.0183], ["Ti", "2a", 0.2159, 0, 0.4188], ["Ti", "2a", 0.2162, 0, 0.22], ["Ti", "2a", 0.7074, 0, 0.5183], ["Ti", "2a", 0.7116, 0, 0.3194], ["Ti", "2a", 0.7121, 0, 0.9171], ["Ti", "2a", 0.7138, 0, 0.1181], ["Ti", "2a", 0.7166, 0, 0.7185], ["S", "2a", 0.0941, 0, 0.1447], ["S", "2a", 0.0959, 0, 0.7441], ["S", "2a", 0.0955, 0, 0.5444], ["S", "2a", 0.0986, 0, 0.3447], ["S", "2a", 0.0998, 0, 0.9427], ["S", "2a", 0.3226, 0, 0.2929], ["S", "2a", 0.3263, 0, 0.0923], ["S", "2a", 0.325, 0, 0.8924], ["S", "2a", 0.3286, 0, 0.6923], ["S", "2a", 0.328, 0, 0.4926], ["S", "2a", 0.5933, 0, 0.0431], ["S", "2a", 0.5958, 0, 0.2455], ["S", "2a", 0.5954, 0, 0.4449], ["S", "2a", 0.5957, 0, 0.8436], ["S", "2a", 0.5996, 0, 0.6438], ["S", "2a", 0.8243, 0, 0.593], ["S", "2a", 0.8268, 0, 0.1926], ["S", "2a", 0.8264, 0, 0.9923], ["S", "2a", 0.8283, 0, 0.3927], ["S", "2a", 0.8288, 0, 0.7919]], "relaxed_in": "r²SCAN", "before_relaxation": {"source": "a calculated one from the Materials Project", "space_group": "Cm", "cell": {"a": 12.88, "b": 3.44, "c": 29.649, "beta": 98.41}, "sites": [["Cu", "2a", 0, 0, 0], ["Cu", "2a", 0.0003, 0, 0.2038], ["Cu", "2a", 0.0014, 0, 0.4015], ["Cu", "2a", 0.4234, 0, 0.8314], ["Cu", "2a", 0.4986, 0, 0.1023], ["Cu", "2a", 0.5017, 0, 0.7015], ["Cu", "2a", 0.9234, 0, 0.5314], ["Ti", "2a", 0.2104, 0, 0.8168], ["Ti", "2a", 0.2125, 0, 0.6164], ["Ti", "2a", 0.2144, 0, 0.0161], ["Ti", "2a", 0.2149, 0, 0.4162], ["Ti", "2a", 0.2155, 0, 0.2175], ["Ti", "2a", 0.7104, 0, 0.5169], ["Ti", "2a", 0.7118, 0, 0.3165], ["Ti", "2a", 0.7126, 0, 0.9163], ["Ti", "2a", 0.7142, 0, 0.1165], ["Ti", "2a", 0.7147, 0, 0.716], ["S", "2a", 0.0952, 0, 0.1424], ["S", "2a", 0.0963, 0, 0.7432], ["S", "2a", 0.097, 0, 0.5423], ["S", "2a", 0.0985, 0, 0.3421], ["S", "2a", 0.0994, 0, 0.9413], ["S", "2a", 0.3232, 0, 0.2905], ["S", "2a", 0.3262, 0, 0.0906], ["S", "2a", 0.3259, 0, 0.8912], ["S", "2a", 0.3282, 0, 0.6906], ["S", "2a", 0.3287, 0, 0.4898], ["S", "2a", 0.5949, 0, 0.0416], ["S", "2a", 0.5953, 0, 0.2432], ["S", "2a", 0.5962, 0, 0.4432], ["S", "2a", 0.597, 0, 0.8423], ["S", "2a", 0.5991, 0, 0.6417], ["S", "2a", 0.8261, 0, 0.5913], ["S", "2a", 0.8272, 0, 0.1906], ["S", "2a", 0.8272, 0, 0.991], ["S", "2a", 0.8277, 0, 0.3903], ["S", "2a", 0.8289, 0, 0.7897]]}}, "notes_on_the_results": {"notes": ["Through its 4 S, each Cu shares a face with 1 Ti, and corners with 2 to 6 Cu (Cu–S–Cu 94 to 99°) and 9 Ti. Through its 6 S, each Ti shares a face with 0 to 1 Cu, edges with 6 Ti, and corners with 5 to 9 Cu.", "The magnetic order is undecided, since the lowest states are too close to rank with confidence. DFT often gives a metal weak moments that the real one lacks, so this one's may not be real."]}, "run_times": {"relaxation_and_ground_state": ["The learned potential PET-MAD, first guess at the structure, which DFT may not use (37 atoms): 13 s on 4 vCPUs (Intel Xeon).", "r²SCAN single point, 14 runs: from 23 s (37 atoms, 27 k-points, spin-polarised) to 20 min (148 atoms, 20 k-points, spin-polarised, light settings) on 16 vCPUs, summing to 81 min.", "r²SCAN relaxation, 2 runs (spin-polarised): 5.3 min (37 atoms, 96 k-points, 6 steps) and 16 min (74 atoms, 36 k-points, 5 steps) on 16 vCPUs (Intel Xeon).", "r²SCAN single point with band energies (74 atoms, 80 k-points, bands at 118 k-points, spin-polarised): 9.4 min on 16 vCPUs (AMD EPYC).", "Together these used 30 vCPU-hours."]}}